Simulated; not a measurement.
{"formula": "BaNiScSe3", "space_group": "C2/m", "property": "magnetic ground state among collinear orders", "method": {"name": "r²SCAN", "program": "dft", "known_error": "On metals of V to Ni other than oxides and halides in our tests, it told rightly whether a magnet has a net moment or is an antiferromagnet in 82 of 96, made strong magnets' net moments 14% too large on average, and gave moments to 13 of 22 that have no magnetic order. Its competing phases and elements may have used any of our builds. Put on one zero, their energies agreed within 0.13 meV per atom in nine of ten, but about one magnetic run in fifty ended in another state."}, "notes": ["The moments are spins alone, and a site's is that within a sphere whose radius is about 0.4 of its atom's shortest bond.", "A label such as Sc1 counts that element's sites, in the structure's order.", "Plain r²SCAN's moments in the antiferromagnetic metals that we tested were about right where the measured ones are large, but 1 to 2 μB too high where those are about 2 μB or less. Plain r²SCAN also gives moments, small or large, to many metals that have no magnetic order.", "Without a U, r²SCAN can turn an insulating sulfide or selenide with moments into a metal, as r²SCAN did GaV₄S₈ in our tests, though most such metals had no gap in HSE06 either."], "caution": "Some of these results are doubtful; see the notes after them.", "values": {"magnetic_order": "antiferromagnetic", "kind_of_order_is_decided_in_this_method": false, "net_moment_μB_per_formula_unit": 0.0, "site_moments_μB": {"Ni": [0.85, -0.85], "Sc1": [0.07, -0.07], "Se1": [0.04, -0.04], "Se2": [0.03, -0.03]}, "list_of_orders_from_another_structure_or_filling": [{"order": "the ground state's order (spins opposed in none of the Ni–Ni pairs at 4.05 Å, half at 5.11 Å and none at 7.29 Å)", "energy_meV_per_magnetic_atom": -11.8}, {"order": "spins opposed in none of the Ni–Ni pairs at 4.05 Å, half at 5.11 Å and all at 7.29 Å", "energy_meV_per_magnetic_atom": -10.2}, {"order": "parallel spins", "energy_meV_per_magnetic_atom": 0}, {"order": "spins opposed in none of the Ni–Ni pairs at 4.05 Å, none at 5.11 Å and all at 7.29 Å", "energy_meV_per_magnetic_atom": 0.9}, {"order": "spins opposed in all of the Ni–Ni pairs at 4.05 Å, half at 5.11 Å and half at 7.29 Å", "energy_meV_per_magnetic_atom": 43}]}, "structure": {"cell": {"a": 13.941, "b": 4.041, "c": 10.171, "beta": 91.07}, "sites": [["Ba", "4i", 0.2534, 0, 0.2525], ["Ni", "4i", 0.4705, 0, 0.7601], ["Sc", "2a", 0, 0, 0], ["Sc", "2c", 0, 0, 0.5], ["Se", "4i", 0.0648, 0, 0.7498], ["Se", "4i", 0.3701, 0, 0.9464], ["Se", "4i", 0.3734, 0, 0.5595]], "relaxed_in": "r²SCAN", "starting_structure": "a calculated one from the Open Quantum Materials Database"}, "ground_state": {"method": "r²SCAN", "program": "dft", "energy_above_hull_meV_per_atom": 40}, "notes_on_the_results": {"notes": ["By their coarse meshes of k-points, the list's energies can be several meV off.", "The runs in the list of orders had another structure, spin state or filling of the orbitals than the ground state, so their energies don't measure the coupling of its spins.", "The crystal's relaxation began in space group Cmcm with 12 atoms in the primitive cell, and didn't keep that symmetry.", "The magnetic order is undecided, since the lowest states are too close to rank with confidence. One of them has a net moment of 1.0 μB per formula unit, and the values are for another. Spins are parallel out to 4.93 Å, and opposed in all of the Ni–Ni pairs at 5.37 Å and in none at 6.38 Å. The spins form (001) layers 4.9 to 5.3 Å apart, two up and two down.", "This is the lowest state found from ten collinear starts. The list's distances and energies, per Ni, are from rougher runs with fewer k-points, on the structure to which parallel spins first relaxed. With the two compared states relaxed and with the full k-points, this state lies 3.3 meV per Ni below parallel spins. The list leaves out further states, from +49 up.", "Parallel spins gain 31 meV per Ni by a distortion that changes the crystal's symmetry, to which an opposed order led, and the comparison allows for that."]}}